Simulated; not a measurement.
{"formula": "K2PbCuCl6", "space_group": "P2_1/c", "property": "Bader charges", "method": {"name": "r²SCAN+U+rVV10 (U = 3 eV on Cu), with Bader's analysis of the density", "program": "our DFT code", "known_error": "In our tests on over 100 crystals, our DFT code's and VASP's mean charges of an element differed by 0.01 e in the median, and by about 0.3 e at most, in perchlorates, where our DFT code's match a calculation with all the electrons."}, "notes": ["Sites are numbered by element in the order of the structure's list, and are given only where an element's atoms differ by 0.05 e or more.", "A Bader charge is not an oxidation state: in a salt it's usually smaller, and in an alloy it also counts how the atoms share the space.", "Our own script averages the atoms' charges, and gives any maximum of the density on a bond between two like atoms of a non-metal or metalloid to those atoms.", "The values leave out spin–orbit coupling.", "The remaining notes are on the crystal's structure and ground state.", "In our tests on five chlorides and bromides, the gap in r²SCAN with a U was up to 1.5 eV too narrow.", "r²SCAN+U+rVV10 can choose the wrong magnetic order, or give one to a crystal that really has none.", "Where Cu is beyond divalent, the gap and the moments can be false: r²SCAN with a U gave both to LaCuO₃, whose films are paramagnetic metals (Wang et al., arXiv:2504.07369, 2025)."], "caution": "The crystal's structure or ground state is in some doubt; see the notes after the results.", "values": {"mean_charges_e": {"K": 0.87, "Pb": 1.32, "Cu": 1.04, "Cl": -0.68}, "charges_of_unlike_sites_e": {"Cl1": -0.64, "Cl2": -0.7, "Cl3": -0.71}, "mean_basin_volumes_Å3": {"K": 20.9, "Pb": 23.2, "Cu": 10.7, "Cl": 31.2}}, "structure": {"cell": {"a": 7.087, "b": 7.534, "c": 12.279, "beta": 126.56}, "sites": [["K", "4e", 0.274, 0.0788, 0.7486], ["Pb", "2a", 0, 0, 0], ["Cu", "2d", 0.5, 0, 0.5], ["Cl", "4e", 0.181, 0.0229, 0.279], ["Cl", "4e", 0.2562, 0.6812, 0.0449], ["Cl", "4e", 0.3759, 0.2094, 0.0528]], "relaxed_in": "r²SCAN+U+rVV10 (U = 3 eV on Cu)", "starting_structure": "a calculated one from the Alexandria database"}, "ground_state": {"method": "r²SCAN+U+rVV10", "program": "our DFT code", "energy_above_hull_meV_per_atom": 50, "magnetic_order": "antiferromagnetic"}, "notes_on_the_results": {"notes": ["The remaining notes are on the crystal's structure and ground state.", "The ground state's band edges weren't searched for again with spin–orbit coupling, so its gap with that may be too wide."]}, "run_times": {"this_property": ["Our DFT code, r²SCAN+U+rVV10 single point with Bader charges (40 atoms, 36 k-points, spin-polarised): 51 s on 16 vCPUs (AMD EPYC)."]}}